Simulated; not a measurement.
{"formula": "Cs3K2OsO6", "space_group": "C2/m", "property": "magnetic ordering temperature, exchange couplings and magnons", "method": {"name": "r²SCAN linear response, with a classical Monte Carlo", "program": "The DFT code and UppASD 6.0.2"}, "notes": ["These values belong to the calculated collinear order, which may well not be the real one, and another order would have others.", "The spins are turned slightly, with all the electrons free to relax, and the energy is mapped on E = −Σ J e·e over pairs of unit vectors, so a positive J favours parallel spins.", "The Curie–Weiss temperature is much rougher than an ordering temperature, and can have the wrong sign where couplings compete.", "A coupling's neighbours are the number of such pairs that an atom of its first site has, on average.", "The values leave out spin–orbit coupling.", "The remaining notes are on the crystal's structure and ground state.", "Without a U, r²SCAN can turn an insulating oxide or halide with moments into a metal.", "The magnetic orders were compared without spin–orbit coupling, which is strong on Os, and can change which is lowest.", "r²SCAN can give a metal moments that are too large, or that the real one lacks, and can choose the wrong order."], "caution": "Some of these results are doubtful; see the notes after them.", "structure": {"cell": {"a": 6.53, "b": 11.301, "c": 6.679, "beta": 108.57}, "sites": [["Cs", "2a", 0, 0, 0], ["Cs", "4g", 0, 0.3295, 0], ["K", "4h", 0, 0.1659, 0.5], ["Os", "2d", 0, 0.5, 0.5], ["O", "4i", 0.3202, 0, 0.6809], ["O", "8j", 0.1773, 0.3804, 0.668]], "relaxed_in": "r²SCAN", "starting_structure": "a calculated one from the Alexandria database"}, "values": {"curie_temperature_K": 35, "mean_field_temperature_K": 46, "curie_weiss_temperature_K": 46, "model_keeps_the_order": true, "magnon_bandwidth_meV": 37, "spin_wave_stiffness_meV_Å2": 165, "exchange_stiffness_pJ_per_m": 0.28, "mean_spins_with_what_they_induce_μB": {"Os": 1.0}, "chief_couplings": [{"pair": "Os–Os", "distance_Å": 6.53, "neighbours": 6, "J_meV": 1.13}, {"pair": "Os–Os", "distance_Å": 6.68, "neighbours": 2, "J_meV": 1.97}, {"pair": "Os–Os", "distance_Å": 7.71, "neighbours": 2, "J_meV": 0.29}, {"pair": "Os–Os", "distance_Å": 8.56, "neighbours": 4, "J_meV": 0.23}]}, "ground_state": {"method": "r²SCAN", "program": "dft", "energy_above_hull_meV_per_atom": 12, "magnetic_order": "ferromagnetic", "kind_of_order_is_decided_in_this_method": false}, "notes_on_the_results": {"notes": ["An oxide or a halide without a gap is often a false metal, whose couplings can be far from the real crystal's.", "In this calculation it is a metal.", "All of one atom's couplings add up to: Os +11.8 meV. The model fades them out between 12 and 24 Å, and each sum is of the faded ones, though the chief couplings are given whole.", "In the model this order is stable against every small turn, so no spiral, canting or other order lies lower.", "Moments this small change their size as they turn, which the model leaves out, so the temperatures may be wrong by a factor of two or more.", "The magnons are from linear spin-wave theory without anisotropy. Their stiffness is the geometric mean of three principal values that run from 140 to 220 meV Å². The higher magnons would be broadened by the electrons' spin flips. The model holds these small moments at a fixed size, so its magnons may be far off.", "The response is on a k-mesh of 448 points, with a smearing of 0.1 eV.", "A metal's distant couplings converge slowly. In our test on 142 metals of up to 16 atoms, by the force theorem, a k-mesh 1.5 times as fine, with the couplings faded out by 36 Å, changed the mean-field temperature by a median 1%. It changed those stiffnesses and magnon speeds that we would give as values by a median 3%, and one in ten by over 14%, and it reversed the order's stability against small turns in 9 of the metals.", "The remaining notes are on the crystal's structure and ground state.", "The magnetic order is undecided, since the lowest states are too close to rank with confidence.", "Spin–orbit coupling takes the ground state's density of states at the Fermi level from 0.28 to 0.34 per eV per atom."]}, "run_times": {"this_property": ["r²SCAN single point (12 atoms, 4×4×4 k-mesh, spin-polarised, light settings): 25 s on 4 vCPUs (Intel Xeon).", "r²SCAN single point with exchange couplings (12 atoms, 448 k-points, spin-polarised): 5.6 min on 8 vCPUs (Intel Xeon).", "UppASD, classical Heisenberg Monte Carlo temperature scan with the model's ground state and spin waves (1 spin and 127 couplings per cell, supercells of some thousands of spins): 2.1 min on 2 vCPUs (AMD EPYC).", "Together these used 50 vCPU-minutes."]}}